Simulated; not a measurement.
{"formula": "FeAuF6", "space_group": "R-3", "property": "magnetic ordering temperature, exchange couplings and magnons", "method": {"name": "r²SCAN+U (U = 2.5 eV on Fe) fit to collinear orders' energies, with a classical Monte Carlo", "program": "The DFT code and UppASD 6.0.2", "known_error": "On oxides and fluorides with a U it was mostly too low, and came within a quarter of the measured ordering temperature for 7 of 9 in our first test but only 1 of 11 in a second, where it gave 0.1 to 2 times the measured one, and it was far too high for a ferromagnetic iodide."}, "notes": ["The couplings are from the energies of collinear orders, with the relaxed crystal held. 18 runs were made, in cells of up to 32 atoms. The k-meshes have 24 to 98 points.", "In a ferrimagnet the Curie–Weiss temperature describes only the susceptibility far above the transition, and says little about the transition itself.", "The magnons are from linear spin-wave theory without anisotropy.", "The Curie–Weiss temperature is much rougher than an ordering temperature, and can have the wrong sign where couplings compete.", "A coupling's neighbours are the number of such pairs that an atom of its first site has, on average.", "With a U the couplings and magnons may still be too strong. Classical spins order too low, which can hide that in the temperature.", "The values leave out spin–orbit coupling.", "The remaining notes are on the crystal's structure and ground state.", "r²SCAN+U can choose the wrong magnetic order, or give one to a crystal that really has none."], "caution": "The crystal's structure or ground state is in some doubt; see the notes after the results.", "values": {"curie_temperature_K": 598, "mean_field_temperature_K": 859, "curie_weiss_temperature_K": -662, "model_keeps_the_order": true, "magnon_bandwidth_meV": 218, "spin_wave_stiffness_meV_Å2": 605, "exchange_stiffness_pJ_per_m": 6.8, "mean_spins_with_what_they_induce_μB": {"Fe": 5.0, "Au": 2.0}, "chief_couplings": [{"pair": "Fe–Au", "distance_Å": 3.79, "neighbours": 6, "spins": "opposed", "J_meV": -39.1}, {"pair": "Au–Au", "distance_Å": 5.57, "neighbours": 6, "spins": "parallel", "J_meV": -1.3}, {"pair": "Au–Au", "distance_Å": 7.57, "neighbours": 6, "spins": "parallel", "J_meV": -1.7}, {"pair": "Fe–Fe", "distance_Å": 7.57, "neighbours": 6, "spins": "parallel", "J_meV": -1.3}]}, "structure": {"cell": {"a": 5.136, "c": 14.135}, "sites": [["Fe", "3a", 0, 0, 0], ["Au", "3b", 0, 0, 0.5], ["F", "18f", 0.0168, 0.3735, 0.7457]], "relaxed_in": "r²SCAN+U (U = 2.5 eV on Fe)", "starting_structure": "a calculated one, made by putting other elements into a structure from the Materials Project or the Crystallography Open Database and relaxing it with the learned potential PET-OMat"}, "ground_state": {"method": "r²SCAN+U", "program": "dft", "energy_above_hull_meV_per_atom": 88, "magnetic_order": "ferrimagnetic"}, "notes_on_the_results": {"notes": ["They are fitted to E = −Σ J e·e over pairs of unit vectors, so a positive J favours parallel spins. There are 9 couplings, out to 7.6 Å, which take in those of longer bonds. Of the couplings, 5 are too small to tell from none, and taken as none. The fit misses the energies by 0.84 meV per spin, where those energies span 240 meV per spin.", "All of one atom's couplings add up to: Fe +227, Au +217 meV. In such a sum each counts as positive where it favours this order. In the model, parallel spins lie 235 meV per spin above this order, with the structure held.", "In the model this order is stable against every small turn, so no spiral, canting or other order lies lower.", "With the same couplings, quantum spins that all had one S would have mean-field and Curie–Weiss temperatures (S + 1)/S times as large as these classical ones. But the model's moments differ in size, and if the real spins do too, no such factor holds.", "The remaining notes are on the crystal's structure and ground state.", "The crystal has moments on Au, which has no U, and in our tests on such compounds the gap in r²SCAN+U was typically a third of HSE06's."]}, "run_times": {"this_property": ["r²SCAN+U single point, 6 runs (spin-polarised): from 10 s (8 atoms, 98 k-points) to 18 s (16 atoms, 49 k-points) on 4 vCPUs (AMD EPYC), summing to 80 s.", "r²SCAN+U single point, 12 runs (spin-polarised): from 6 s (16 atoms, 48 k-points) to 15 s (32 atoms, 24 k-points) on 16 vCPUs, summing to 2.3 min.", "UppASD, classical Heisenberg Monte Carlo temperature scan with the model's ground state and spin waves (2 spins and 15 couplings per cell, supercells of some thousands of spins): 24 s on 16 vCPUs (AMD EPYC).", "Together these used 49 vCPU-minutes."]}}